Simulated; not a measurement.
{"material": "amorphous ZrSiO₄", "defect": "Sb in place of Si", "method": "These results are calculated by density functional theory, in the hybrid HSE06 unless a key names another functional. The film is modelled by 6 periodic cells, with no surface, which were chosen from 8 for a low energy, a wide gap and few dangling bonds. First the learned potential PET-MAD-S 1.6 quenched them from the melt at about 70 K/ps, with springs to keep hot anions from pairing. r²SCAN then aged each by keeping whichever of over 100 local disturbances lowered it, and r²SCAN+rVV10 relaxed it to zero stress. Plain r²SCAN then relaxed its atoms once more. Each site is a random Si atom of a cell. The film only relaxes about the defect, and isn't melted or annealed with it, so an impurity that was there during growth may be bonded otherwise. Our plane-wave PAW DFT code relaxed each charge at fixed volume and spin, first in r²SCAN (500 eV) from distorted starts and from the neighbouring charges' structures, and then in HSE06 (450 eV) from the best of those, at Γ. Spin–orbit coupling and zero-point motion are left out. Charged cells have Kumagai and Oba's correction, and vertical levels that of Gake et al., both in our own code, with the film's dielectric constants from perturbation theory in r²SCAN, at Γ in one to three of its cells.", "known_error": "In our tests, mostly on vacancies, H and main-group guests in oxides and nitrides, a site's thermodynamic level in HSE06 moved by 0.05 eV in VASP at the same structures (root mean square), by 0.2 in a cell four times as large, and by 0.2 with 60% more starts, which moved a mean of six sites by 0.1. Most hardly moved, and a few by 1 eV or more. Those starts moved HSE06's vertical levels by 0.4 eV, and formation energies in both HSE06 and r²SCAN by 0.2, apart from two sites in Si₃N₄. Where we compared them, HSE06's gaps of such cells lay from about 1.5 eV under measured ones (SiO₂ and AlN) to about 1 over (Nb₂O₅), so whether a level near an edge is in a real film's gap isn't settled.", "check_against_measurements": "In HSE06, eleven vertical levels in amorphous oxides were 0.9 eV from measured absorption, photoemission and detrapping energies (root mean square), which misses our bar of 0.6, though an absorption also has the attraction that these leave out. The error in a change was 1.2 eV, against 2.1 for predicting none. HSE06's thermodynamic levels in two silicate glasses failed against redox potentials in melts: under 80% of pairs were in order, and changes were worse than predicting none. A melt compensates each charge and these cells don't, and the errors follow the defect's charge, by about 1 eV for each unit.", "definitions": "A level is the Fermi level at which two relaxed charges are equal in energy, whatever barrier lies between them. A vertical level keeps the atoms of its first charge, and has no attraction between electron and hole. Each method's edges are its own highest filled and lowest empty levels of the same cell with nothing added. They can be tail states, and they and the film's own traps can lie on the miscoordinated atoms that a fast quench leaves. U is the level at which a charge gains an electron less that at which it loses one. It is given only at sites where every carrier is on or beside the defect, and the spin on the Sb changes in both steps with no bond between anions made or broken, so its mean needn't be the difference of the mean levels. A carrier counts as spread if under about half of it lies in a sphere of 15 atoms' volume. So small a cell can't hold a shallow, hydrogen-like state. A state with no unpaired electron is spin-restricted. Each method has its own state of each charge, which is the lowest that it found, except that one with a spread carrier has to be 0.7 eV lower to count, and one with a carrier trapped elsewhere 0.5 eV. Charges that weren't tried can be lower, as the film itself can trap further carriers. A bond is any contact within 0.45 Å of the covalent radii's sum that no third atom bridges at over 80°. Formation energies have the Fermi level at the method's own valence edge, and exchange atoms with rhombohedral Sb and Si. They leave out what the glass itself gained, where undoing the defect shows a gain. If the Sb held all the change, its formal valence would be the charge plus 4. An atom's spin or share is that in its Voronoi cell.", "charges_tried": ["+1", "0", "−1"], "site": "1 of 6", "place_angstrom": [6.64, 0.58, 10.47], "bonds_of_the_Si_that_was_there_in_r2scan": "O at 1.61, O at 1.61, O at 1.62, O at 1.64 Å", "the_host_cells_atoms_by_number_of_bonds_in_r2scan": {"O": {"2": 33, "3": 36, "4": 3}, "Si": {"4": 18}, "Zr": {"5": 2, "6": 8, "7": 8}}, "structure_before_relaxing_made_from_the_r2scan_host": {"lattice_angstrom": [[11.084, 0.265, -0.068], [0.266, 10.973, -0.042], [-0.077, -0.032, 11.637]], "positions_angstrom": {"O1": [9.82, 7.13, 3.69], "O2": [6.81, 10.39, -0.11], "O3": [0.65, 6.3, 7.88], "O4": [3.04, 5.74, 3.39], "O5": [5.1, 5.88, 1.93], "O6": [3.77, 9.4, 2.96], "O7": [9.84, 10.8, 1.28], "O8": [6.15, 8.23, 4.03], "O9": [10.54, 1.87, 10.4], "O10": [9.14, 4.56, 3.2], "O11": [3.61, 0.54, 6.44], "O12": [2.41, 5.33, 5.92], "O13": [9.44, 2.36, 5.81], "O14": [3.63, 9.75, 8.67], "O15": [0.62, 1.64, 1.38], "O16": [1.26, 1.11, 7.42], "O17": [5.19, 9.36, 6.3], "O18": [3.4, 1.99, 8.78], "O19": [8.19, 1.02, 10.53], "O20": [6.31, 7.93, 1.06], "O21": [9.7, 0.48, 8.25], "O22": [0.41, 2.14, 4.1], "O23": [9.75, 4.09, 0.67], "O24": [5.47, 8.5, 10.26], "O25": [9.22, 1.44, 3.34], "O26": [6.6, 11.03, 8.93], "O27": [5.15, 2.72, 3.49], "O28": [2.81, 7.47, 1.52], "O29": [5.91, 5.91, 10.99], "O30": [4.7, 3.52, 0.77], "O31": [2.58, 11.62, 3.25], "O32": [2.23, 10.15, 1.15], "O33": [3.21, 5.61, 11.14], "O34": [-0.2, 10.83, 5.17], "O35": [10.44, 7.26, 10.0], "O36": [5.66, 1.77, 10.92], "O37": [8.77, 8.61, 8.5], "O38": [7.02, 0.33, 2.56], "O39": [8.23, 7.01, 6.43], "O40": [6.8, 1.05, 5.56], "O41": [7.72, 5.67, 1.35], "O42": [0.64, 8.27, 0.5], "O43": [2.64, 7.86, 10.18], "O44": [11.5, 5.07, 9.98], "O45": [0.98, 8.96, 3.02], "O46": [5.12, 11.03, 4.19], "O47": [3.79, 7.74, 5.06], "O48": [10.28, 8.83, 6.35], "O49": [7.5, 3.05, 1.66], "O50": [4.28, 0.6, 1.42], "O51": [0.59, 4.91, 3.74], "O52": [8.47, 2.7, 8.61], "O53": [1.67, 10.47, 10.31], "O54": [1.19, 5.09, 0.95], "O55": [7.66, 9.38, 6.22], "O56": [7.71, 4.5, 6.45], "O57": [4.53, 4.56, 9.02], "O58": [5.95, 7.52, 7.99], "O59": [5.62, 3.04, 6.74], "O60": [8.12, 8.2, 10.94], "O61": [3.11, 2.89, 6.31], "O62": [2.38, 3.17, 2.58], "O63": [5.27, 5.6, 5.72], "O64": [3.52, 6.6, 7.83], "O65": [8.94, 9.84, 3.62], "O66": [9.41, 5.48, 8.22], "O67": [10.05, 5.34, 5.6], "O68": [1.21, 8.91, 8.28], "O69": [1.12, 7.1, 4.92], "O70": [1.86, 9.39, 5.95], "O71": [2.33, 3.05, 11.3], "O72": [10.15, 9.88, 10.37], "Si73": [9.38, 8.56, 10.0], "Si74": [1.81, 5.68, 4.46], "Si75": [3.42, 10.78, 2.12], "Si76": [9.24, 1.53, 9.41], "Si77": [8.89, 5.51, 6.68], "Si78": [2.78, 1.64, 7.34], "Si79": [8.79, 8.51, 6.91], "Si80": [10.12, 5.56, 3.99], "Si81": [6.32, 6.26, 0.89], "Si82": [10.74, 6.03, 8.91], "Si83": [1.71, 8.65, 1.64], "Si84": [10.19, 1.62, 4.61], "Si85": [8.52, 4.29, 1.71], "Si86": [2.29, 9.29, 9.44], "Si87": [1.38, 1.95, 2.82], "Si88": [8.92, 11.12, 2.53], "Si89": [6.65, 8.75, 11.36], "Zr90": [0.4, 3.31, -0.05], "Zr91": [5.95, 7.39, 5.97], "Zr92": [6.93, 10.21, 4.43], "Zr93": [1.34, 6.52, 11.27], "Zr94": [3.6, 9.84, 5.12], "Zr95": [5.77, 2.05, 1.76], "Zr96": [4.45, 6.58, 9.76], "Zr97": [10.69, 8.82, 4.27], "Zr98": [4.88, 1.88, 5.24], "Zr99": [4.35, 7.42, 3.09], "Zr100": [1.96, 7.36, 6.81], "Zr101": [3.2, 4.63, 1.51], "Zr102": [4.08, 3.05, 10.37], "Zr103": [0.37, 10.51, 7.14], "Zr104": [11.0, 0.06, 11.61], "Zr105": [4.13, 4.61, 6.97], "Zr106": [7.69, 2.56, 6.78], "Zr107": [5.52, 9.49, 8.31], "Sb108": [6.64, 0.58, 10.47]}}, "gap_in_hse06_ev": 5.65, "gap_in_r2scan_ev": 4.43, "levels": [{"charges": "+1/0", "above_valence_edge_in_hse06_ev": 2.8, "below_conduction_edge_in_hse06_ev": 2.85, "above_valence_edge_in_r2scan_ev": 1.74}, {"charges": "0/−1", "above_valence_edge_in_hse06_ev": 1.84, "below_conduction_edge_in_hse06_ev": 3.82, "above_valence_edge_in_r2scan_ev": 1.16}, {"charges": "+1/−1", "above_valence_edge_in_hse06_ev": 2.32, "below_conduction_edge_in_hse06_ev": 3.33, "above_valence_edge_in_r2scan_ev": 1.45}], "vertical_levels": [{"from_charge": "+1", "to_charge": "0", "above_valence_edge_in_hse06_ev": 4.86, "below_conduction_edge_in_hse06_ev": 0.79}, {"from_charge": "0", "to_charge": "+1", "above_valence_edge_in_hse06_ev": 0.25, "below_conduction_edge_in_hse06_ev": 5.4}, {"from_charge": "0", "to_charge": "−1", "above_valence_edge_in_hse06_ev": 3.29, "below_conduction_edge_in_hse06_ev": 2.36}, {"from_charge": "−1", "to_charge": "0", "above_valence_edge_in_hse06_ev": 0.64, "below_conduction_edge_in_hse06_ev": 5.02}], "u_by_charge_in_hse06_ev": {"0": -0.96}, "states_in_hse06": [{"charge": "+1", "unpaired_electrons": 0, "lowest_of_the_charges_tried_at_fermi_levels": "below 2.32 eV", "formation_energy_in_r2scan_ev": 4.53, "correction_included_in_hse06_ev": 0.33, "bonds_of_the_added_Sb": "O at 1.85, O at 1.87, O at 1.92, O at 1.93, O at 2.19 Å", "other_minima": [{"uncorrected_energy_over_this_in_hse06_ev": 0.12, "unpaired_electrons": 0}], "unpaired_electrons_tried_in_either_method": [0], "starts": {"HSE06": 2, "r²SCAN": 8}, "largest_force_ev_per_angstrom": 0.022, "relaxed_positions_of_atoms_that_moved_over_0.15_angstrom": {"O2": [7.16, 10.4, -0.16], "O3": [0.58, 6.37, 7.75], "O7": [9.77, 10.64, 1.38], "O9": [10.76, 2.71, 9.82], "O14": [3.64, 9.94, 8.79], "O15": [0.53, 1.59, 1.25], "O19": [9.01, 1.14, 10.78], "O21": [9.88, 0.66, 8.24], "O26": [6.86, 10.98, 8.68], "O36": [5.83, 1.95, 10.92], "O39": [8.23, 6.87, 6.53], "O44": [11.78, 5.22, 9.95], "O52": [8.04, 2.28, 8.89], "O53": [1.5, 10.5, 10.3], "O55": [7.61, 9.17, 6.14], "O56": [7.74, 4.33, 6.72], "O58": [5.82, 7.59, 8.04], "O60": [8.1, 8.03, 10.86], "O62": [2.24, 3.18, 2.45], "O66": [9.55, 5.31, 8.27], "O67": [9.96, 5.21, 5.6], "O72": [10.04, 9.77, 10.36], "Si76": [9.58, 1.79, 9.33], "Si77": [8.91, 5.37, 6.78], "Si87": [1.28, 1.92, 2.71], "Zr104": [10.88, -0.22, 11.7], "Zr106": [7.6, 2.39, 6.81], "Sb108": [7.16, 0.84, 10.29]}}, {"charge": "0", "unpaired_electrons": 1, "carriers": "on or beside the defect", "formation_energy_in_r2scan_ev": 6.27, "bonds_of_the_added_Sb": "O at 1.90, O at 1.91, O at 2.00, O at 2.15 Å", "atoms_with_most_spin": [{"atom": "Sb108", "spin": 0.42}, {"atom": "O52", "spin": 0.16, "from_the_added_atom_angstrom": 2.2, "bonds": "Si at 1.69, Sb at 2.15, Zr at 2.20 Å"}, {"atom": "O2", "spin": 0.14, "from_the_added_atom_angstrom": 2.0, "bonds": "Si at 1.63, Sb at 2.00 Å"}], "unpaired_electrons_tried_in_either_method": [1], "starts": {"HSE06": 1, "r²SCAN": 17}, "largest_force_ev_per_angstrom": 0.018, "relaxed_positions_of_atoms_that_moved_over_0.15_angstrom": {"O2": [6.95, 10.49, -0.14], "O3": [0.78, 6.47, 7.81], "O8": [5.99, 8.23, 4.2], "O9": [10.77, 3.31, 9.14], "O14": [3.82, 10.15, 9.07], "O16": [1.34, 1.16, 7.17], "O17": [4.68, 9.19, 6.66], "O18": [3.34, 2.58, 8.42], "O19": [10.19, 1.67, 10.78], "O21": [10.02, 0.77, 8.18], "O23": [9.75, 4.18, 0.51], "O24": [5.54, 8.61, 10.34], "O26": [6.79, 11.2, 8.61], "O33": [3.3, 5.53, 11.03], "O35": [10.52, 7.59, 9.83], "O36": [5.63, 2.0, 10.78], "O37": [8.58, 8.74, 8.51], "O39": [8.04, 6.97, 6.49], "O43": [2.79, 7.92, 10.09], "O44": [11.62, 5.45, 10.0], "O48": [10.04, 8.87, 6.35], "O49": [7.53, 3.02, 1.45], "O52": [8.22, 2.3, 9.01], "O53": [1.5, 10.4, 10.29], "O55": [7.32, 9.31, 6.31], "O56": [7.76, 4.32, 6.96], "O57": [4.72, 4.71, 8.97], "O58": [5.97, 7.6, 8.18], "O61": [3.2, 2.89, 5.92], "O64": [3.75, 6.64, 7.64], "O66": [9.49, 5.74, 8.22], "O67": [9.78, 5.27, 5.57], "O68": [1.61, 9.07, 8.09], "O70": [1.72, 9.38, 5.69], "O71": [2.21, 3.01, 11.07], "O72": [9.84, 10.13, 10.37], "Si73": [9.31, 8.69, 9.97], "Si76": [9.87, 2.0, 9.2], "Si78": [2.81, 1.8, 7.11], "Si79": [8.57, 8.49, 6.93], "Si82": [10.84, 6.3, 8.85], "Si86": [2.44, 9.42, 9.48], "Zr90": [0.3, 3.38, -0.42], "Zr91": [5.63, 7.37, 6.18], "Zr93": [1.49, 6.59, 11.25], "Zr96": [4.62, 6.67, 9.69], "Zr100": [2.12, 7.4, 6.73], "Zr102": [3.98, 3.34, 10.35], "Zr103": [0.49, 10.54, 7.04], "Zr106": [7.62, 2.36, 6.89], "Zr107": [5.58, 9.6, 8.44], "Sb108": [7.15, 0.96, 10.3]}}, {"charge": "−1", "unpaired_electrons": 0, "carriers": "on or beside the defect", "lowest_of_the_charges_tried_at_fermi_levels": "above 2.32 eV", "formation_energy_in_r2scan_ev": 7.43, "correction_included_in_hse06_ev": -0.02, "bonds_of_the_added_Sb": "O at 1.95, O at 1.97, O at 2.02 Å", "unpaired_electrons_tried_in_either_method": [0, 2], "starts": {"HSE06": 1, "r²SCAN": 17}, "largest_force_ev_per_angstrom": 0.024, "relaxed_positions_of_atoms_that_moved_over_0.15_angstrom": {"O3": [0.71, 6.5, 7.81], "O8": [6.02, 8.24, 4.22], "O9": [10.9, 3.2, 9.12], "O14": [3.79, 10.13, 9.09], "O16": [1.31, 1.17, 7.11], "O17": [4.75, 9.21, 6.67], "O18": [3.29, 2.56, 8.41], "O19": [10.17, 1.64, 10.74], "O21": [10.09, 0.63, 8.25], "O23": [9.75, 4.14, 0.49], "O26": [6.79, 11.07, 8.77], "O35": [10.45, 7.44, 9.91], "O36": [5.48, 1.88, 10.79], "O44": [11.65, 5.38, 9.96], "O48": [10.09, 8.91, 6.33], "O49": [7.52, 3.02, 1.48], "O52": [8.35, 2.38, 8.72], "O53": [1.49, 10.38, 10.31], "O55": [7.4, 9.35, 6.31], "O56": [7.72, 4.42, 6.7], "O57": [4.7, 4.66, 8.99], "O58": [5.99, 7.56, 8.19], "O61": [3.19, 2.9, 5.91], "O64": [3.7, 6.62, 7.7], "O66": [9.49, 5.62, 8.19], "O67": [9.88, 5.32, 5.53], "O68": [1.6, 9.06, 8.09], "O70": [1.76, 9.35, 5.69], "O71": [2.23, 2.98, 11.12], "O72": [9.87, 9.99, 10.43], "Si76": [9.89, 1.97, 9.13], "Si78": [2.78, 1.8, 7.09], "Si79": [8.63, 8.52, 6.92], "Si82": [10.81, 6.21, 8.85], "Si86": [2.41, 9.4, 9.48], "Zr90": [0.32, 3.28, -0.44], "Zr91": [5.67, 7.37, 6.2], "Zr100": [2.1, 7.38, 6.75], "Zr102": [4.0, 3.24, 10.34], "Zr103": [0.49, 10.51, 7.01], "Zr107": [5.57, 9.57, 8.52], "Sb108": [7.15, 0.9, 10.48]}}]}